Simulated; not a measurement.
{"formula": "MgCuAl", "space_group": "Amm2", "property": "relaxed structure and formation energy", "method": {"name": "r²SCAN", "program": "dft", "known_error": "On alloys and other crystals with few anions or none in our tests, it missed measured formation enthalpies by 0.05 eV per atom and volumes by 1.5% on average. Its competing phases and elements may have used any of our builds. Put on one zero, their energies agreed within 0.13 meV per atom in nine of ten, but about one magnetic run in fifty ended in another state."}, "notes": ["A learned potential took the relaxation's first steps, and DFT finished it. No distortion of lower symmetry was looked for, except any that an order of spins or orbitals brings, so the crystal may be unstable against one.", "The hull is built from a list of measured and predicted phases of these elements, in the same method. Most of those were relaxed by a learned potential and then loosely by DFT, which in a few left the potential's cell as it was.", "In our tests the cohesive energies of 22 transition metals missed by 0.4 eV per atom on average, and a compound carries its elements' errors in proportion.", "The states at the Fermi level are averaged over about 0.1 eV.", "A label such as Mg1 counts that element's sites, in the structure's order.", "The formation energy is relative to hcp Mg, fcc Cu and fcc Al."], "values": {"formation_energy_eV_per_atom": -0.164, "energy_above_hull_meV_per_atom": 51, "cohesive_energy_eV_per_atom": 3.23, "band_gap_eV": 0.0, "states_at_fermi_level_per_eV_per_atom": 0.25, "unenhanced_sommerfeld_coefficient_mJ_per_K2_per_mol_of_atoms": 0.58, "density_g_per_cm3": 4.04, "volume_Å3_per_atom": 15.72, "magnetic_order": "none", "dimensions_of_bonding": 3, "is_polar": true, "nearest_neighbours_Å": {"Cu–Al": 2.51, "Mg–Cu": 2.84}, "neighbours": {"Mg1": "7 Cu at 2.90 to 3.04 Å, 4 Mg (1 at 2.97, 1 at 3.08 and 2 at 3.14 Å) and 5 Al (2 at 2.98, 1 at 3.02 and 2 at 3.03 Å)", "Mg2": "5 Cu (2 at 2.84, 2 at 2.98 and 1 at 3.01 Å), 7 Al (1 at 2.93, 2 at 3.04 and 4 at 3.07 Å) and 4 Mg (1 at 3.08, 2 at 3.14 and 1 at 3.34 Å)", "Cu1": "4 Al (1 at 2.51, 1 at 2.52 and 2 at 2.53 Å), 2 Cu at 2.59 Å and 6 Mg at 2.98 to 3.04 Å [icosahedron]", "Cu2": "2 Al at 2.56 Å, 4 Cu (1 at 2.57 and 3 at 2.59 Å) and 6 Mg (2 at 2.84, 2 at 2.90 and 2 at 3.02 Å) [icosahedron]", "Al1": "6 Cu (2 at 2.51 and 4 at 2.56 Å) and 6 Mg (2 at 2.93 and 4 at 2.98 Å) [icosahedron]", "Al2 and Al3": "2 Cu at 2.52 to 2.53 Å, 4 Al at 2.55 to 2.58 Å and 6 Mg at 3.02 to 3.07 Å [icosahedron]"}, "lowest_mixture_of_other_formulas": [{"formula": "Mg3Cu2Al", "space_group": "Fd-3m", "share_of_atoms": 0.421, "formation_energy_eV_per_atom": -0.192, "structure_is_by_analogy": true}, {"formula": "MgCuAl2", "space_group": "Cmcm", "share_of_atoms": 0.351, "formation_energy_eV_per_atom": -0.192, "structure_is_from": "the Materials Project"}, {"formula": "Mg2Cu6Al5", "space_group": "Pm-3", "share_of_atoms": 0.228, "formation_energy_eV_per_atom": -0.255, "structure_is_from": "the Materials Project"}], "energy_above_that_mixture_meV_per_atom": 43}, "structure": {"cell": {"a": 8.26, "b": 5.162, "c": 8.847}, "sites": [["Mg", "4c", 0.18, 0, 0], ["Mg", "4c", 0.2978, 0, 0.3303], ["Cu", "4c", 0.2527, 0, 0.668], ["Cu", "4d", 0, 0.2487, 0.2596], ["Al", "2a", 0, 0, 0.5101], ["Al", "2b", 0.5, 0, 0.834], ["Al", "4e", 0.5, 0.2501, 0.083]], "relaxed_in": "r²SCAN", "before_relaxation": {"source": "a guess, made by putting other elements into another crystal's structure, and relaxing or resizing it with learned potentials", "space_group": "Amm2", "cell": {"a": 8.232, "b": 5.171, "c": 8.822}, "sites": [["Mg", "4c", 0.1789, 0, 0], ["Mg", "4c", 0.2947, 0, 0.3295], ["Cu", "4c", 0.2535, 0, 0.6677], ["Cu", "4d", 0, 0.2488, 0.2582], ["Al", "2a", 0, 0, 0.509], ["Al", "2b", 0.5, 0, 0.8351], ["Al", "4e", 0.5, 0.2497, 0.0836]]}}, "notes_on_the_results": {"notes": ["The crystal lies 51 meV per atom above another structure of this formula, one from our own calculations in space group Cmcm. That structure has a formation energy of −0.215 eV per atom and 15.5 Å³ per atom, and is listed with 12 atoms in its primitive cell. On its own mesh of k-points, that structure's gap is zero in r²SCAN.", "The relaxed crystal is itself among the listed phases, one built by analogy with a form of MgCuGa.", "No lower state came from starting with parallel spins.", "Its electrons could fill whole bands, but these overlap the next by at least 0.96 eV."]}, "run_times": {"relaxation_and_ground_state": ["The learned potential PET-MAD, first guess at the structure, which DFT may not use (12 atoms): 10 s on 4 vCPUs (AMD EPYC).", "r²SCAN single point, 4 runs (12 atoms): from 15 s to 55 s (both of those: 180 k-points, spin-polarised, light settings) on 4 vCPUs, summing to 2.1 min.", "r²SCAN single point (12 atoms, 500 k-points): 19 s on 16 vCPUs (Intel Xeon).", "r²SCAN relaxation, 2 runs (12 atoms, 4 steps): 17 s (216 k-points) and 30 s (500 k-points) on 16 vCPUs (Intel Xeon).", "r²SCAN single point with band energies (12 atoms, 256 k-points, bands at 222 k-points): 31 s on 16 vCPUs (Intel Xeon).", "Together these used 35 vCPU-minutes."]}}